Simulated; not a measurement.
{"formula": "GaAsO4", "space_group": "P3_121", "property": "point defect", "of": {"defect": "O vacancy", "site": ["O", "6c", 0.1014, 0.7044, 0.7949]}, "method": {"name": "HSE06 supercell at one k-point, with the atoms held where r²SCAN left them after a search in PBEsol, and corrected for its size", "program": "VASP 6.6.1, with our DFT code for the band gap and the permittivities, and pydefect 0.10.1 for the correction", "known_error": "Seven anion vacancies' levels were 0.5 eV from measured ones on average."}, "notes": ["Charges from +2 to 0 were calculated, in a supercell of 72 atoms whose images lie 10.0 Å apart. There, at one mean-value k-point, away from Γ, VASP relaxed nine defect structures with PBEsol, and then, with r²SCAN, the best at each charge that the defect held. A relaxation stops, often at its first step in the second functional, once it is predicted to gain under 4 meV more in the first or 8 meV in the second, and that gain is counted. One that runs out of steps may have up to 50 meV left. The size correction (after Kumagai and Oba) uses a static permittivity of 5.9 to 6.0 by axis. Of two sites it is on the one that is lowest at a charge of +2, by 0.44 eV in PBEsol. Its other charges were started only there, and on another site its levels may differ.", "Only the nearest neighbours are listed, so longer bonds may be left out.", "The remaining notes are on the crystal's structure and ground state.", "The gap in r²SCAN is typically 20 to 30% too narrow, by our tests."], "caution": "Some of these results are doubtful; see the notes after them.", "values": {"host_band_gap_eV": 5.41, "stable_charges": [2, 0], "further_charges_may_be_stable": true, "transition_levels": [{"charges": "+2/0", "above_valence_band_eV": 2.62, "below_conduction_band_eV": 2.79}]}, "structure": {"cell": {"a": 4.999, "c": 11.439}, "sites": [["Ga", "3a", 0.451, 0, "1/3"], ["As", "3b", 0.4491, 0, "5/6"], ["O", "6c", 0.0801, 0.6825, 0.2836], ["O", "6c", 0.1014, 0.7044, 0.7949]], "relaxed_in": "r²SCAN", "starting_structure": "a measured one from the Crystallography Open Database"}, "ground_state": {"method": "r²SCAN", "program": "our DFT code", "energy_above_hull_meV_per_atom": 0, "magnetic_order": "none"}, "notes_on_the_results": {"notes": ["VASP then ran HSE06 on three of the defect's structures and on the perfect cell, with the atoms held. Those are the states that were stable in r²SCAN or might become so, and the hybrid hasn't tested any other charge. The valence-band top is the perfect cell's highest level, moved by r²SCAN's step from its k-point to the true top, and the gap of 5.4 eV is HSE06's by our DFT code.", "As the Fermi level rises through the gap, the defect's charge goes from +2 to 0. (+2/0) lies 2.62 eV above the valence-band top and 2.79 eV below the conduction-band bottom. It takes more than one electron at once (negative U), and there the charge +1 lies 0.22 eV higher. No negative state was found to be stable in the gap.", "Counting from the valence-band top, the study from r²SCAN's energies, in the same gap, has (+2/0) at 2.56 eV.", "At a charge of +2, one Ga atom nearby moves 1.3 Å, and then has 4 O at 1.82 to 1.99 Å, while one other Ga atom moves 1.3 Å away from the site. At a charge of 0, its nearest As (at first 1.68 Å away) moves about 0.25 Å inwards, and its nearest Ga (at first 1.84 Å away) moves about 0.25 Å inwards.", "No run was made at a negative charge, since the search stops where PBEsol shows no level of the defect's own for more electrons, so such a state isn't ruled out.", "HSE06 often makes so wide a gap too narrow, by a few tenths of an eV or, in the widest, by over 2 eV, so levels may lie further from one edge or both than is given, and one just inside the true gap may be missed."]}, "run_times": {"this_property": ["Our DFT code, r²SCAN single point (18 atoms, 50 k-points): 8 s on 4 vCPUs (AMD EPYC 9R45).", "Our DFT code, HSE06 single point (18 atoms, 36 k-points): 29 s on 16 vCPUs (AMD EPYC).", "Our DFT code, r²SCAN single point with band energies (18 atoms, 72 k-points, bands at 4 k-points): 12 s on 4 vCPUs (Intel Xeon 6975P-C).", "Our DFT code, r²SCAN DFPT Γ-point phonons, permittivity and Born charges with their ground state (18 atoms, 50 k-points, further k-points of its own for the field's response): 1.8 min on 4 vCPUs (Intel Xeon 6975P-C).", "pydefect, finite-size charge corrections, 9 runs: 1 to 3 s each on 4 vCPUs, summing to 18 s.", "Its runs, timed or not, include those on the perfect crystal, and the semilocal search for the defect's structures."]}}